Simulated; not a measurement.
{"formula": "PbCr4Se8", "space_group": "R-3m", "property": "magnetic ground state among collinear orders", "method": {"name": "r²SCAN+rVV10", "program": "dft", "known_error": "On metals of V to Ni other than oxides and halides in our tests, it told rightly whether a magnet has a net moment or is an antiferromagnet in 82 of 96, made strong magnets' net moments 14% too large on average, and gave moments to 13 of 22 that have no magnetic order. Its competing phases and elements may have used any of our builds. Put on one zero, their energies agreed within 0.13 meV per atom in nine of ten, but about one magnetic run in fifty ended in another state."}, "notes": ["The moments are spins alone, and a site's is that within a sphere whose radius is about 0.4 of its atom's shortest bond.", "A label such as Cr1 counts that element's sites, in the structure's order.", "The values with spin–orbit coupling rest on a further run, with no atom moved and the spins started along c. All the others leave it out.", "The polarisation is averaged over about 0.1 eV.", "Moments that are too large can reverse the polarisation's sign, as they do in iron.", "In our tests, without rVV10, r²SCAN made most magnetic metals' net moments too large, a few by over half. A weak moment can be several times too large, and even a large one may not be real.", "Without a U, r²SCAN+rVV10 can turn an insulating sulfide or selenide with moments into a metal, as r²SCAN did GaV₄S₈ in our tests, though most such metals had no gap in HSE06 either."], "caution": "Some of these results are doubtful; see the notes after them.", "values": {"magnetic_order": "ferromagnetic", "kind_of_order_is_decided_in_this_method": true, "net_moment_μB_per_formula_unit": 10.5, "magnetisation_T": 0.39, "site_moments_μB": {"Cr1": 2.84, "Cr2": 2.81, "Se1": -0.22, "Se2": -0.15}, "spin_polarisation_at_fermi_level_percent": 67, "with_spin_orbit": {"sizes_of_spin_moments_μB": {"Cr": 2.81, "Se": 0.18}, "net_spin_moment_μB_per_formula_unit": 10.35}, "without_it_on_the_same_k_points": {"sizes_of_spin_moments_μB": {"Cr": 2.81, "Se": 0.19}, "net_spin_moment_μB_per_formula_unit": 10.26}, "list_of_orders": [{"order": "parallel spins", "energy_meV_per_magnetic_atom": 0}, {"order": "spins opposed in none of the Cr1–Cr2 pairs at 3.57 Å, none of the Cr2–Cr2 pairs at 3.57 Å and half of the Cr1–Cr2 pairs at 7.41 Å", "energy_meV_per_magnetic_atom": 10.1}, {"order": "spins opposed in none of the Cr1–Cr2 pairs at 3.57 Å, none of the Cr2–Cr2 pairs at 3.57 Å and all of the Cr1–Cr2 pairs at 7.41 Å", "energy_meV_per_magnetic_atom": 19.8}, {"order": "spins opposed in all of the Cr1–Cr2 pairs at 3.57 Å, none of the Cr2–Cr2 pairs at 3.57 Å and all of the Cr1–Cr2 pairs at 7.41 Å", "energy_meV_per_magnetic_atom": 39}]}, "structure": {"cell": {"a": 7.132, "c": 21.357}, "sites": [["Pb", "3a", 0, 0, 0], ["Cr", "3b", 0, 0, 0.5], ["Cr", "9d", 0.5, 0, 0.5], ["Se", "6c", 0, 0, 0.2353], ["Se", "18h", 0.1652, 0.8348, 0.5673]], "relaxed_in": "r²SCAN+rVV10", "starting_structure": "a calculated one from the Alexandria database"}, "ground_state": {"method": "r²SCAN+rVV10", "program": "dft", "energy_above_hull_meV_per_atom": 54}, "notes_on_the_results": {"notes": ["By their coarse meshes of k-points, the list's energies can be several meV off.", "This is the lowest state found from 11 collinear starts. The list's distances and energies, per Cr, are from rougher runs with fewer k-points, on the structure relaxed from parallel spins. With the two compared states relaxed and with the full k-points, the best other state of short period (spins opposed in none of the Cr1–Cr2 pairs at 3.57 Å, none of Cr2–Cr2 at 3.57 Å and all of Cr1–Cr2 at 7.41 Å) lies 18.6 meV per Cr higher. An order that turns over less often, as with two layers up and two down, or unevenly, as with one spin in four, lies closer to parallel spins, at +8.3 meV per Cr with the full k-points, but isn't counted as the best other state. The list leaves out further states, from +48 up."]}}